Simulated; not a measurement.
{"formula": "CuCoMnSe3", "space_group": "P2_1/m", "property": "magnetic moments under pressure", "method": {"name": "r²SCAN+rVV10, from cells of slightly less and more volume with the shape and atoms relaxed, at 0 K", "program": "dft", "known_error": "In our tests of r²SCAN on three strongly magnetic metals, the net moment's fall with pressure was within 12% of the measured one in two of them, but three times too small in YFe₂, and in 29 crystals whose d ln m/d ln V was 1 or more, another meta-GGA found no magnetic order in half, and typically differed by a factor of two in the rest."}, "notes": ["Its molecules, chains or layers are only weakly bound to one another, so the modulus, and any slope per GPa, is rough.", "The remaining notes are on the crystal's structure and ground state.", "Without a U, r²SCAN+rVV10 can turn an insulating sulfide or selenide with moments into a metal, as r²SCAN did GaV₄S₈ in our tests, though most such metals had no gap in HSE06 either.", "r²SCAN+rVV10 can give a metal moments that are too large, or that the real one lacks, and can choose the wrong order."], "caution": "The crystal's structure or ground state is in some doubt; see the notes after the results.", "structure": {"cell": {"a": 6.942, "b": 3.623, "c": 9.7, "beta": 101.91}, "sites": [["Cu", "2e", 0.088, 0.25, 0.0831], ["Co", "2e", 0.5476, 0.25, 0.4233], ["Mn", "2e", 0.7351, 0.25, 0.705], ["Se", "2e", 0.0801, 0.25, 0.8298], ["Se", "2e", 0.2274, 0.25, 0.4942], ["Se", "2e", 0.4421, 0.25, 0.1809]], "relaxed_in": "r²SCAN+rVV10", "starting_structure": "a calculated one from the Open Quantum Materials Database"}, "values": {"log_moment_slope_with_log_volume": 0.31, "hydrostatic_bulk_modulus_GPa": 25.3}, "ground_state": {"method": "r²SCAN+rVV10", "program": "dft", "energy_above_hull_meV_per_atom": 133, "magnetic_order": "ferrimagnetic", "kind_of_order_is_decided_in_this_method": false}, "notes_on_the_results": {"notes": ["With 2% less and more volume (steps of 0.02 in ln V), and the shape and atoms relaxed, in the same magnetic order, the pressure changes by +0.55 and −0.46 GPa, which is a bulk modulus of 25.3 GPa. Each 1% of volume changes a by 0.51%, b by 0.13% and c by 0.47%, and the angles too.", "The integral of the spin density's size, which is 1.15 μB per atom, changes by −0.64% when squeezed and by +0.60% when stretched, so d ln m/d ln V is 0.31. The net moment changes by −0.002 and +0.001 μB per formula unit.", "The remaining notes are on the crystal's structure and ground state.", "The magnetic order is undecided, since the lowest states are too close to rank with confidence."]}, "run_times": {"this_property": ["r²SCAN+rVV10 relaxation in a fixed cell, 9 runs (12 atoms, 378 k-points, spin-polarised): from 58 s (2 steps) to 5.2 min (5 steps) on 16 vCPUs (Intel Xeon), summing to 22 min."]}}